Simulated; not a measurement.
{"formula": "Mg4Au2In", "space_group": "R-3m", "property": "relaxed structure and formation energy", "method": {"name": "r²SCAN", "program": "our DFT code", "known_error": "On alloys and other crystals with few anions or none in our tests, it missed measured formation enthalpies by 0.05 eV per atom and volumes by 1.5% on average. Its competing phases and elements may have used any of our builds. Put on one zero, their energies agreed within 0.13 meV per atom in nine of ten, but about one magnetic run in fifty ended in another state."}, "notes": ["A learned potential took the relaxation's first steps, and DFT finished it. No distortion of lower symmetry was looked for, except any that an order of spins or orbitals brings, so the crystal may be unstable against one.", "The values with spin–orbit coupling rest on a further run, with no atom moved. All the others leave it out. In our tests on six compounds, our DFT code and VASP differed by 0.01 eV per atom on average in the coupling's effect on the formation energy.", "The hull is built from a list of measured and predicted phases of these elements, in the same method. Most of those were relaxed by a learned potential and then loosely by DFT, which in a few left the potential's cell as it was.", "In our tests the cohesive energies of 22 transition metals missed by 0.4 eV per atom on average, and a compound carries its elements' errors in proportion.", "The states at the Fermi level are averaged over about 0.1 eV.", "A label such as Mg1 counts that element's sites, in the structure's order.", "The formation energy is relative to hcp Mg, fcc Au and tetragonal In.", "Our list of phases has no other structure of this formula, so none was compared."], "structure": {"cell": {"a": 4.657, "c": 22.622}, "sites": [["Mg", "6c", 0, 0, 0.1317], ["Mg", "6c", 0, 0, 0.3888], ["Au", "6c", 0, 0, 0.2513], ["In", "3a", 0, 0, 0]], "relaxed_in": "r²SCAN", "before_relaxation": {"source": "a calculated one from the Alexandria database", "space_group": "R-3m", "cell": {"a": 4.675, "c": 23.207}, "sites": [["Mg", "6c", 0, 0, 0.1319], ["Mg", "6c", 0, 0, 0.3893], ["Au", "6c", 0, 0, 0.2497], ["In", "3a", 0, 0, 0]]}}, "values": {"formation_energy_eV_per_atom": -0.414, "energy_above_hull_meV_per_atom": 34, "cohesive_energy_eV_per_atom": 2.71, "band_gap_eV": 0.0, "states_at_fermi_level_per_eV_per_atom": 0.34, "unenhanced_sommerfeld_coefficient_mJ_per_K2_per_mol_of_atoms": 0.79, "density_g_per_cm3": 7.11, "volume_Å3_per_atom": 20.23, "magnetic_order": "none", "formation_energy_with_spin_orbit_eV_per_atom": -0.43, "band_gap_with_spin_orbit_eV": 0.0, "states_at_fermi_level_with_spin_orbit_per_eV_per_atom": 0.33, "dimensions_of_bonding": 3, "is_polar": false, "nearest_neighbours_Å": {"Mg–Au": 2.71, "Mg–In": 2.97}, "neighbours": {"Mg1": "4 Au (1 at 2.71 and 3 at 2.91 Å), 1 In at 2.98 Å and 6 Mg (3 at 3.12 and 3 at 3.19 Å)", "Mg2": "4 Au (3 at 2.75 and 1 at 3.11 Å), 3 In at 2.97 Å and 3 Mg at 3.19 Å", "Au": "8 Mg at 2.71 to 3.11 Å and 3 In at 3.27 Å", "In": "8 Mg (6 at 2.97 and 2 at 2.98 Å) and 6 Au at 3.27 Å"}, "lowest_mixture_of_other_formulas": [{"formula": "Mg2Au", "space_group": "Pnma", "share_of_atoms": 0.643, "formation_energy_eV_per_atom": -0.512}, {"formula": "MgAuIn", "space_group": "F-43m", "share_of_atoms": 0.214, "formation_energy_eV_per_atom": -0.464, "structure_is_from": "Alexandria"}, {"formula": "MgIn", "space_group": "P4/mmm", "share_of_atoms": 0.143, "formation_energy_eV_per_atom": -0.136, "structure_is_from": "the Materials Project"}], "energy_above_that_mixture_meV_per_atom": 34}, "notes_on_the_results": {"notes": ["No moments survive from a start with parallel spins."]}, "run_times": {"relaxation_and_ground_state": ["The learned potential PET-MAD, first guess at the structure, which DFT may not use (7 atoms): 16 s on 4 vCPUs (AMD EPYC).", "Our DFT code, r²SCAN single point, 4 runs (7 atoms): from 5 s (256 k-points, spin-polarised, light settings) to 8 s (784 k-points) on 4 vCPUs (AMD EPYC), summing to 26 s.", "Our DFT code, r²SCAN relaxation (7 atoms, 256 k-points, 5 steps): 13 s on 4 vCPUs (AMD EPYC).", "Our DFT code, r²SCAN single point with band energies (7 atoms, 338 k-points, bands at 154 k-points): 16 s on 4 vCPUs (AMD EPYC).", "Our DFT code, r²SCAN single point with density of states (7 atoms, 196 k-points, 1,568-point k-mesh for the density of states): 11 s on 4 vCPUs (AMD EPYC).", "Our DFT code, r²SCAN+SOC single point with density of states (7 atoms, 196 k-points, 1,568-point k-mesh for the density of states): 17 s on 16 vCPUs (AMD EPYC).", "Together these used 10 vCPU-minutes."]}}